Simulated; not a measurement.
{"formula": "InGaSn3", "space_group": "P2_1/m", "property": "electric field gradients and quadrupole couplings", "method": {"name": "r²SCAN", "program": "dft", "known_error": "In our tests on 74 crystals, 83 quadrupole couplings of various elements lay typically 10% from the measured ones, and within 25% four times in five, though small ones can be far off."}, "notes": ["The gradients are for atoms at rest. Vzz is the tensor's principal value of largest size. A coupling is the size of eQVzz/h, for the isotope's tabulated quadrupole moment Q (Stone, IAEA, INDC(NDS)-0833, 2021). A site's number counts its element's sites in the structure's order.", "Spin–orbit coupling is left out, which can move the gradients at and beside In and Sn. In our tests it moved some heavy elements' by next to nothing, and Bi's in Bi₂Se₃ by over half.", "The remaining notes are on the crystal's structure and ground state.", "r²SCAN puts grey tin, the reference for Sn, about 0.1 eV per atom too far below white tin, the metal (against the real difference in Mehl et al., arXiv:2010.07168). So a metal's formation energy can be about 0.1 eV too high for each Sn atom, as our fit to measured intermetallics also finds, with a wide scatter. That changes its energy above the hull only where elemental Sn is a competing phase."], "caution": "Some of these results are doubtful; see the notes after them.", "structure": {"cell": {"a": 6.686, "b": 4.199, "c": 9.621, "beta": 96.64}, "sites": [["In", "2e", 0.0963, 0.25, 0.3729], ["Ga", "2e", 0.3426, 0.25, 0.0918], ["Sn", "2e", 0.3884, 0.25, 0.7983], ["Sn", "2e", 0.6427, 0.25, 0.436], ["Sn", "2e", 0.9555, 0.25, 0.8757]], "relaxed_in": "r²SCAN", "starting_structure": "a calculated one from the Alexandria database"}, "values": {"sites": {"In": {"Vzz_1e21_V_per_m2": 1.58, "asymmetry": 0.87, "isotope": "115In", "quadrupole_coupling_size_MHz": 29.5, "highest_NQR_line_MHz": 4.6}, "Ga": {"Vzz_1e21_V_per_m2": -2.18, "asymmetry": 0.77, "Vzz_axis": "along b", "isotope": "69Ga", "quadrupole_coupling_size_MHz": 9.02, "highest_NQR_line_MHz": 4.93}, "Sn1": {"Vzz_1e21_V_per_m2": 6.95, "asymmetry": 0.74}, "Sn2": {"Vzz_1e21_V_per_m2": 1.2, "asymmetry": 0.07}, "Sn3": {"Vzz_1e21_V_per_m2": 5.04, "asymmetry": 0.91}}}, "ground_state": {"method": "r²SCAN", "program": "dft", "energy_above_hull_meV_per_atom": 136, "magnetic_order": "none"}, "notes_on_the_results": {"notes": ["By Löwdin's projections, Ga's p orbital along the axis of Vzz holds 0.66 electrons, and the two across it 0.61 each on average. These counts move charge from anions to cations, so they compare only between sites with like neighbours, and to about 0.03 electron. In our tests an imbalance of under 0.2 electron followed the gradient poorly.", "At In, Sn1, Sn2 and Sn3, a coarser mesh of k-points may change the gradient by up to a quarter, or by 0.04 × 10²¹ V/m² where it is small.", "Where the asymmetry is near 1, Vzz's sign and axis say little.", "The remaining notes are on the crystal's structure and ground state.", "The crystal's relaxation moved far from the starting structure."]}, "run_times": {"this_property": ["r²SCAN single point with electric field gradients, 2 runs (10 atoms): 20 s (700 k-points) and 39 s (1,540 k-points) on 16 vCPUs (AMD EPYC).", "r²SCAN single point (10 atoms, 336 k-points): 17 s on 16 vCPUs (AMD EPYC).", "Together these used 20 vCPU-minutes."]}}